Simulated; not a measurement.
{"formula": "C8H10BrNO", "space_group": "P-1", "property": "effective masses", "method": {"name": "r²SCAN+rVV10 without spin–orbit coupling or phonons, as the bare bands' conductivity masses, averaged over each edge's carriers at 300 K", "program": "The DFT code and BoltzTraP2 26.3.1"}, "notes": ["A carrier's mass is the harmonic mean over directions.", "The distance to the next band is the least at one k-point, among the states within 0.1 eV of the edge.", "Values are capped at 50 mₑ. A heavier mass is only rough, and the interpolation's noise can make it far too light.", "Coordinates of k are in the reciprocal axes of the conventional cell.", "The remaining notes are on the crystal's structure and ground state.", "In a crystal of molecules, the gap in r²SCAN+rVV10 was typically 35 to 45% narrower than by G₀W₀ in our tests."], "caution": "Some of these results are doubtful; see the notes after them.", "structure": {"cell": {"a": 5.027, "b": 9.127, "c": 9.268, "alpha": 77.19, "beta": 87, "gamma": 72.96}, "sites": [["C", "2i", 0.0803, 0.066, 0.2636], ["C", "2i", 0.0811, 0.8029, 0.3842], ["C", "2i", 0.1232, 0.1884, 0.7154], ["C", "2i", 0.1276, 0.9263, 0.8344], ["C", "2i", 0.1359, 0.6464, 0.9636], ["C", "2i", 0.1827, 0.9309, 0.3723], ["C", "2i", 0.2292, 0.0555, 0.8237], ["C", "2i", 0.2469, 0.7834, 0.9503], ["H", "2i", 0.0905, 0.3186, 0.0268], ["H", "2i", 0.0569, 0.4246, 0.7026], ["H", "2i", 0.1604, 0.1653, 0.2581], ["H", "2i", 0.1593, 0.6983, 0.47], ["H", "2i", 0.1823, 0.6023, 0.8618], ["H", "2i", 0.2333, 0.5548, 0.058], ["H", "2i", 0.3152, 0.3488, 0.5978], ["H", "2i", 0.3404, 0.9249, 0.4506], ["H", "2i", 0.3678, 0.31, 0.7845], ["H", "2i", 0.3892, 0.0507, 0.8996], ["O", "2i", 0.4346, 0.7793, 0.0324], ["N", "2i", 0.2262, 0.3248, 0.7019], ["Br", "2i", 0.3584, 0.3933, 0.3466]], "relaxed_in": "r²SCAN+rVV10", "starting_structure": "a measured one from the Crystallography Open Database"}, "values": {"electron_mass_mₑ": 2.8, "electron_masses_by_direction_mₑ": {"at 24° from [11−1]": 2.1, "at 16° from [1−10]": 2.5, "at 13° from [101]": 5.2}, "electron_density_of_states_mass_mₑ": 3.0, "effective_density_of_conduction_states_at_300_K_per_cm3": 1.3e+20, "conduction_bottom_at": "zone-boundary point k = (0.5, 0, 0)", "distance_to_the_next_conduction_band_eV": 0.1, "hole_mass_mₑ": 15, "hole_masses_by_direction_mₑ": {"at 6° from b": 6.4, "at 11° from the normal to the bc plane": 28, "at 10° from the normal to the ab plane": "over 50"}, "hole_density_of_states_mass_mₑ": 14, "effective_density_of_valence_states_at_300_K_per_cm3": 1.3e+21, "valence_top_at": "near k = (−0.22, 0.14, 0.45)", "distance_to_the_next_valence_band_eV": 0.05}, "ground_state": {"method": "r²SCAN+rVV10", "program": "dft", "energy_above_hull_meV_per_atom": 156, "magnetic_order": "none"}, "notes_on_the_results": {"notes": ["Holes, whose edge lies at a point near k = (−0.22, 0.14, 0.45): 6.39 mₑ at 6° from b, 27.9 at 11° from the normal to the bc plane and 72 at 10° from the normal to the ab plane, with a harmonic mean of 14.5. Their density-of-states mass, with all bands and valleys, is 13.7 mₑ. At the edge's own wavevector, the next band lies 0.22 eV lower. Among the states within 0.1 eV of the edge, that vertical distance falls to about 0.05 eV.", "The remaining notes are on the crystal's structure and ground state.", "Its volume ends 6% smaller than in the measured structure from which it began. The calculation leaves out thermal and zero-point expansion."], "on_the_method": {"known_error": "We have no test on crystals of molecules or on bands as narrow as its holes', whose masses depend strongly on the functional, and whose real carriers often hop as small polarons."}}, "run_times": {"this_property": ["r²SCAN+rVV10 single point with band energies, 6 runs (42 atoms, 30 k-points): from 5 s (bands at 1 k-point) to 24 s (bands at 320 k-points) on 16 vCPUs (AMD EPYC), summing to 90 s.", "BoltzTraP2, band interpolation and Boltzmann transport (42 atoms, 8 bands, 447 irreducible k-points): 5 s on 4 vCPUs (Intel Xeon).", "Together these used 24 vCPU-minutes."]}}